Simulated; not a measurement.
{"property": "adsorption energy", "adsorbate": "NO", "adsorbate_name": "nitric oxide", "adsorbate_formula": "NO", "surface": "bare rutile TiO₂(110)", "series": ["Adsorption of light diatomic gases on bare rutile TiO₂(110), changing the molecule", "Adsorption of NO on rutile TiO₂(110), changing how the surface is ended"], "definition": "The energy of the slab with one adsorbate, less those of the relaxed clean slab and the free adsorbate, so that a negative one means binding. It has no zero-point, thermal or spin–orbit term.", "method": "Plane-wave PAW DFT, with a dipole correction and Gaussian smearing of 0.01 eV, extrapolated to none. r²SCAN+rVV10 relaxed the slabs at a cutoff of 570 eV with a shifted 2×2 mesh. rev-vdW-DF2, RPBE-D3, HSE06-D3 and ωB97M-V are self-consistent single points on those structures, at 510 eV (570 for ωB97M-V). D3 is the dftd3 library's, with zero damping for RPBE and Becke–Johnson damping for HSE06. The free adsorbate is in a box, at Γ. The DFT code's cutoffs are the middle of a smooth edge, and its single points have its search for lower electronic states. Its runs with the adsorbate are spin-polarised, with the total moment held.", "slab": "The slab was cut from the bulk crystal, with 3 trilayers, of which the lowest is held. Its back has split water, which stands in for the crystal below. Its cell has 78 O, 12 H and 36 Ti, and one adsorbate on one side, which is 0.87 per nm².", "search": "The learned potential PET-MAD with D3 proposed poses from 80 starts and 24 further moves. DFT took a few steps in 11 trials, and went on to relax 5. The search was for the whole molecule, and didn't look for its reactions, whose products may lie much lower. Starts were put in contact, so a barrier may lie between the gas and a structure here.", "known_errors": "Against 25 measured energies of small molecules on bare MgO, TiO₂ and ZnO, r²SCAN+rVV10 passed our check. It missed them by 0.12 eV on average (20% of their mean), always binding too strongly, and changes between like cases by 0.08 eV (23%). The other methods' errors in the energies were 9% in rev-vdW-DF2, 17% in RPBE-D3, 24% in HSE06-D3 and 19% in ωB97M-V. None of those adsorbates was a radical or a reactive fragment, so this case counts as unchecked. In 76 adsorptions of molecules on silicon and, less often, its oxide and nitride, mostly weak ones, the mean differences from our values corrected to CCSD(T) were 8% (0.05 eV) for r²SCAN+rVV10, 10% for rev-vdW-DF2, 12% for ωB97M-V, 15% for RPBE-D3 and 17% for HSE06-D3. In 70 random cases, two searches that were at least as thorough as this one differed by over 0.05 eV in five (by up to 1.2 eV, or about 50%), and in a sixth only one of them found a minimum with the molecule whole. So a lower structure is missed in a few per cent or more. In 25 cases, 1.3 to 2 times the area moved the energy by 0.02 eV on average (1%), and 0.19 at most. In 27 cases on nine crystalline faces, a slab half as thick again moved it by 0.01 eV on average (1%) and 0.08 at most, but on rutile TiO₂(110) the thickness moved it by up to 0.3 eV (12%).", "notes": ["Binding on this face swings with the number of layers. On the bare slab, split water is bound about 0.1 eV (8%) more strongly than the mean for six and seven layers, and NH₃ within 2% of it. The slab's highest filled level lies in its lower half, about 0.3 eV inside the upper half's gap."], "adsorption_energy_eV": {"r²SCAN+rVV10": -0.55, "rev-vdW-DF2": -0.49, "RPBE-D3": -0.38, "HSE06-D3": -0.47, "ωB97M-V": -0.49}, "agreement": "The 5 functionals agree on the sign. They span 0.17 eV, or 31% of r²SCAN+rVV10's value.", "log10_of_the_desorption_rate_per_s": {"about": "Only an estimate, which takes the binding energy for the barrier. Its prefactor of 1e15 per second is assumed, and could be off by two or three powers of ten. Each 0.1 eV of error in the energy is about another, and r²SCAN+rVV10 mostly binds too strongly, so the true rate is probably higher, and may lie outside the range. A reaction may come first.", "150 °C": {"r²SCAN+rVV10": 8, "range_over_the_functionals": [8, 10]}, "300 °C": {"r²SCAN+rVV10": 10, "range_over_the_functionals": [10, 12]}}, "in_r²SCAN+rVV10": {"geometry": {"about": "A bond here is a distance within 0.4 Å of the sum of two covalent radii, or 0.3 Å with H.", "binding": "Its N is bonded to 1 Ti of the surface.", "bonds_to_the_surface": {"adsorbate N to surface Ti (which had bonds to 5 O)": {"ang": [2.45], "bond_index_ICOBI": [0.21]}}, "height_of_its_lowest_N_over_the_outermost_O_ang": 1.05, "its_most_changed_bonds_free_and_adsorbed_ang": {"N–O": [[1.146, 1.136]]}, "largest_move_in_the_slab_but_for_H_ang": {"Ti": 0.04}, "shortest_distance_to_its_periodic_images_ang": 10.27}, "parts_of_the_energy_eV": {"straining_the_slab": 0.04, "straining_the_adsorbate": 0.01, "joining_the_two_in_those_shapes": -0.6}, "rVV10's_term_within_the_whole_eV": -0.15, "bader_charges_e": {"net_on_the_adsorbate's_atoms": 0.05, "at_its_closest_bonds_before_and_after": {"adsorbate N": [0.45, 0.44], "surface Ti (which had bonds to 5 O)": [2.33, 2.33]}}, "dipole_of_the_free_adsorbate_debye": 0.18, "shift_of_the_vacuum_level_on_adsorption_eV": -0.31, "moments_muB": {"free_adsorbate": 1.0, "clean_slab": 0.0, "slab_with_the_adsorbate": 1.0, "of_which_on_the_adsorbate_by_hirshfeld": 0.89}, "vibrations": {"about": "Harmonic and unscaled. The slab is fixed but for atoms bonded to the adsorbate (unless 6.5 or more times as heavy as their partner), so some modes are partly the slab's. The zero-point change is with all of it fixed. The adsorbed list has only modes with over 12% of their kinetic energy on the adsorbate. Modes against the surface are rough, and those under 100 cm⁻¹ aren't listed.", "free_per_cm": [1957], "adsorbed_per_cm": [1976, 235, 147, 131], "change_of_zero_point_energy_on_adsorption_eV": 0.04}, "other_relaxed_structures": [{"binding": "Its O is bonded to 1 Ti of the surface.", "closest_bonds": ["adsorbate O to surface Ti (which had bonds to 5 O), 2.51 Å"], "energy_from_the_same_zero_eV": -0.41}], "structure": {"about": "In Å, from the slab's nearest atom, with z along the outward normal.", "cell_ang": [[10.972, 0.0, 0.0], [3.312, 10.46, 0.0], [0.0, 0.0, 27.0]], "adsorbate": ["N -0.01 -0.02 2.45", "O -0.74 -0.56 3.12"], "nearest_atoms_of_the_slab": ["Ti 0.00 0.00 0.00", "O -0.49 -1.87 0.25", "O -1.93 0.10 0.26", "O 1.92 -0.11 0.25", "O 0.47 1.86 0.26", "O 1.89 -2.59 1.39", "O -1.91 2.59 1.39", "Ti -2.39 -1.75 -0.05", "Ti 2.38 1.74 -0.05", "Ti 0.72 -3.49 0.32"]}}, "orbital_levels_from_the_vacuum_eV": {"about": "A thin slab's edges differ from a thick crystal's, and may be those of either face. An empty level within 1.2 eV of the vacuum is left out.", "r²SCAN+rVV10": {"clean_slab_over_the_whole_zone": {"highest_filled": -7.53, "lowest_empty": -5.3}, "free_adsorbate": {"highest_filled": -4.91, "lowest_empty": -3.91}, "clean_slab_on_the_mesh": {"highest_filled": -7.59, "lowest_empty": -5.22}, "with_the_adsorbate_on_the_mesh": {"highest_filled": -6.54, "lowest_empty": -5.27, "shares_of_those_on_the_adsorbate": [0.9, 0.87]}}, "HSE06": {"clean_slab_over_the_whole_zone": {"highest_filled": -8.26, "lowest_empty": -4.88}, "free_adsorbate": {"highest_filled": -5.95, "lowest_empty": -3.13}, "clean_slab_on_the_mesh": {"highest_filled": -8.33, "lowest_empty": -4.82}, "with_the_adsorbate_on_the_mesh": {"highest_filled": -7.48, "lowest_empty": -4.57, "shares_of_those_on_the_adsorbate": [0.9, 0.34]}}}, "runs_below": "They are those on the slab with its adsorbate, and any that ran out of memory. The references' had like inputs, and are left out with their warnings. The first steps were stopped after six on purpose, which the DFT code can call a failure.", "run_times": ["search for poses with the learned potential PET-MAD-S 1.6.0 and D3 (128 atoms): 1,056 s on 16 vCPUs (AMD EPYC).", "r²SCAN+rVV10 first steps from several poses in the DFT code, 3 runs (128 atoms): 1,110 to 2,934 s each on 8 vCPUs (AMD EPYC, Intel Xeon).", "r²SCAN+rVV10 relaxation, 5 runs (128 atoms): 163 to 2,910 s each on 8 vCPUs (AMD EPYC, Intel Xeon).", "run in the DFT code that needed more memory: 636 s on 8 vCPUs (AMD EPYC).", "r²SCAN+rVV10 forces at displaced structures, for vibrations, in the DFT code (128 atoms): 2,396 s on 16 vCPUs (Intel Xeon).", "r²SCAN+rVV10 single point, 3 runs (128 atoms): 222 to 978 s each on 16 vCPUs (AMD EPYC, Intel Xeon).", "rev-vdW-DF2 and RPBE single points (128 atoms): 1,630 s on 16 vCPUs (Intel Xeon).", "run in the DFT code that needed more memory, 2 runs: 1,530 to 2,135 s each on 16 vCPUs (AMD EPYC).", "HSE06 single point (128 atoms): 1,575 s on 32 vCPUs (AMD EPYC).", "ωB97M-V single point (128 atoms): 6,081 s on 32 vCPUs (AMD EPYC)."]}